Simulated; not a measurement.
{"formula": "PtSnTe", "space_group": "Pca2_1", "property": "refractive index and optical absorption", "method": {"name": "r²SCAN with spin–orbit coupling, by independent particles, with the shift that would give HSE06's gap without the coupling, and without excitons, local fields or phonons", "program": "dft", "known_error": "In our tests it missed 15 measured gaps of compounds of Tl, Pb or Bi by 0.4 eV on average, mostly too low, and eight refractive indices were 4% too high."}, "notes": ["Each transition is smeared by 0.1 eV, which limits how well an onset is placed.", "The onsets share the error of HSE06's gap. In our tests on nine compounds of Pd, Pt or Ir without moments, none an oxide, fluoride or chloride, HSE06 missed the measured gap by 0.3 eV on average, either way."], "caution": "Some of these results are doubtful; see the notes after them.", "values": {"refractive_index_at_long_wavelengths": 5.07, "electronic_permittivity": 25.7, "refractive_index_at_589_nm": 5.41, "refractive_index_at_589_nm_by_polarisation": {"along a": 5.38, "along b": 5.56, "along c": 5.29}, "birefringence_at_long_wavelengths": 0.116, "birefringence_at_589_nm": 0.267, "abbe_number": null, "onset_of_direct_absorption_at_1_per_μm_eV": 0.47, "onset_above_band_gap_eV": 0.31, "onset_of_direct_absorption_at_10_per_μm_eV": 1.1, "direct_absorption_at_589_nm_per_μm": 50, "efficiency_of_an_ideal_solar_cell_0.5_μm_thick_by_direct_absorption_percent": 0.7}, "structure": {"cell": {"a": 6.542, "b": 6.567, "c": 6.528}, "sites": [["Pt", "4a", 0.0043, 0.2452, 0], ["Sn", "4a", 0.1286, 0.1189, 0.37], ["Te", "4a", 0.1247, 0.6287, 0.1229]], "relaxed_in": "r²SCAN", "starting_structure": "a calculated one from the Materials Cloud three-dimensional crystals database, as copied in the data set Massive Atomic Diversity"}, "ground_state": {"method": "r²SCAN", "program": "dft", "energy_above_hull_meV_per_atom": 0, "magnetic_order": "none"}, "notes_on_the_results": {"notes": ["Every transition is moved up by 0.13 eV, which without the coupling would make the least direct gap 0.38 eV, as in HSE06. The coupling narrows r²SCAN's least direct gap by 0.08 eV, to 0.17 eV, which the shift makes 0.30 eV. It narrows r²SCAN's band gap by 0.01 eV, and the same change turns the 0.17 eV in HSE06 into 0.16 eV.", "Some polarisation reaches 1 per μm at 0.38 eV, and at 0.71 eV all of them do, a spread of 0.32 eV. By axis, it is first reached at 0.38 eV along a, 0.46 eV along b and 0.71 eV along c.", "Up to 7 eV, the mean ε₂, smoothed, has a peak of 29 at 2.5 eV.", "Light of 589 nm lies above the direct gap, so the index there is the real part of a complex one, which we haven't tested and which can change fast with the wavelength. The mean index doesn't rise from 656 nm to 486, where it is 5.43 and 4.64, so it has no Abbe number.", "Sunlight (AM1.5G) offers 69.0 mA/cm² above the band gap of 0.16 eV, of which a film 500 nm thick on a mirror, with no reflection at its front, absorbs 65.4 by direct transitions. With only the radiative loss of a perfect absorber with that gap, a film's efficiency would be 0.7%.", "Without the coupling, by the same functional and shift, absorption would reach 1 per μm at 0.53 eV, which is 0.36 eV above its band gap of 0.17 eV; the spread between polarisations would be 0.38 eV; at 589 nm the absorption would be 50 per μm and the index 5.50; a film's efficiency would be 0.7%.", "The coupling could be strong enough here to have inverted the bands, which this crystal's symmetry wouldn't show. If it has, this isn't an ordinary insulator's spectrum.", "The remaining notes are on the crystal's structure and ground state.", "Without spin–orbit coupling, a narrow gap in r²SCAN of a compound of Sb, Te, Hg or Tl can be too wide as well as too narrow."]}, "run_times": {"this_property": ["r²SCAN single point (12 atoms, 36 k-points): 12 s on 4 vCPUs (AMD EPYC).", "HSE06 single point with band energies, 3 runs (12 atoms, 54 k-points): from 71 s (bands at 9 k-points) to 82 s (bands at 6 k-points) on 16 vCPUs (AMD EPYC), summing to 3.8 min.", "HSE06 single point (12 atoms, 54 k-points): 73 s on 16 vCPUs (AMD EPYC).", "r²SCAN+SOC single point with band energies (12 atoms, 54 k-points, with a search for the band edges over many further k-points): 42 s on 16 vCPUs (AMD EPYC).", "r²SCAN+SOC ground state and band symmetries (12 atoms, 4×4×4 k-mesh): 3.1 min on 16 vCPUs (AMD EPYC).", "r²SCAN+SOC single point with independent-particle optics (12 atoms, 250 k-points, 2,000-point k-mesh for the optics, 146 empty bands): 34 min on 32 vCPUs (AMD EPYC).", "r²SCAN single point with independent-particle optics (12 atoms, 250 k-points, 2,000-point k-mesh for the optics, 73 empty bands): 5.0 min on 16 vCPUs (AMD EPYC).", "r²SCAN single point with independent-particle optics (12 atoms, 108 k-points, 73 empty bands): 19 min on 4 vCPUs (AMD EPYC).", "Together these used 23 vCPU-hours."]}}